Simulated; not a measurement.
{"formula": "La4MnZn", "space_group": "C2/m", "property": "orbital make-up of the electronic states", "method": {"name": "r²SCAN, with Löwdin's projections of the states", "program": "our DFT code", "known_error": "In our tests on 61 crystals, our DFT code and VASP agreed within 0.05 eV on a centre and 1 point on a share nine times in ten, but another choice of orbitals often changes a share by 10 to 60% of itself, and typically moves a centre by 0.1 eV, or by 0.3 for an early metal's d and 0.7 for a metal's p."}, "notes": ["Our DFT code projects the states on free atoms' orbitals, made orthogonal by Löwdin's method, and our own script averages over energy, so counts and shares are approximate.", "A shell's centre is the mean energy of the middle 80% of its filled states, over all its element's atoms, and its marks are the means around their 10% and 90% points. Its count includes its share of the bonds, so a formally empty shell has one too.", "In our tests against measurement (in arXiv:1505.05245 and arXiv:2007.11150), r²SCAN put the d states of Zn and Cd 1.6 to 3.2 eV too high.", "Energies are from the Fermi level, and states are counted down to −12 eV, or −17 for La 5d and Zn 3d. A shell may have gaps between its marks, so its centre is a mean and needn't be a level. Weight in a distant band can pull a mark far out, and the centre too.", "Densities of states are of both spins, and are converged to about 5%, except beside narrow peaks and in dips. Those at the Fermi level are averaged over about 0.1 eV, so beside a steep edge they take in its tail.", "The rest of the states lies in shells that aren't named, such as most elements' outer s, or in no orbital, as between the atoms. Most metals' empty p shells aren't projected on, so their neighbours' counts and shares take in part of that weight.", "The d shell of La is wide enough to take in part of the neighbours' states, so its weight in the filled states and at the Fermi level can be too high.", "The f shell of La is empty in the free atom, so its count is mixed in from other states, and its weight in the filled states and at the Fermi level depends much on the projection.", "The remaining notes are on the crystal's structure and ground state.", "r²SCAN can give a metal moments that are too large, or that the real one lacks, and can choose the wrong order."], "structure": {"cell": {"a": 17.776, "b": 5.214, "c": 8.591, "beta": 114.64}, "sites": [["La", "4i", 0.0533, 0, 0.7143], ["La", "4i", 0.185, 0, 0.2661], ["La", "4i", 0.328, 0, 0.0328], ["La", "4i", 0.4048, 0, 0.5739], ["Mn", "4g", 0, 0.2552, 0], ["Zn", "4i", 0.2051, 0, 0.6447]], "relaxed_in": "r²SCAN", "starting_structure": "a guess, made by putting other elements into a known structure and scaling its cell"}, "values": {"filled_shells": {"La 5d": {"electrons_per_atom": 2.5, "centre_eV": -1.07, "lower_mark_eV": -3.2, "upper_mark_eV": -0.2}, "La 4f": {"electrons_per_atom": 0.1, "centre_eV": -0.71, "lower_mark_eV": -2.7, "upper_mark_eV": -0.1}, "Mn 3d": {"electrons_per_atom": 5.4, "centre_eV": -3.6, "lower_mark_eV": -3.9, "upper_mark_eV": -1.9}, "Zn 3d": {"electrons_per_atom": 9.9, "centre_eV": -7.12, "lower_mark_eV": -7.2, "upper_mark_eV": -7.1}}, "states_at_the_fermi_level_per_eV_per_atom": 0.99, "mean_states_per_eV_per_atom_in_ranges_from_the_fermi_level": {"−1.5 to 0 eV": 1.13, "−0.3 to 0 eV": 1.12, "0 to 0.3 eV": 1.1, "0 to 1.5 eV": 1.46}, "shares_at_the_fermi_level_percent": {"La 5d": 68, "Mn 3d": 9, "La 4f": 7, "the rest": 16}, "states_at_the_fermi_level_per_eV_per_atom_of_its_element": {"La 5d": 1.0, "La 4f": 0.11, "Mn 3d": 0.52, "Zn 3d": 0.017}}, "ground_state": {"method": "r²SCAN", "program": "our DFT code", "energy_above_hull_meV_per_atom": null, "magnetic_order": "antiferromagnetic"}, "notes_on_the_results": {"notes": ["Within 1.5 eV of the Fermi level the density of states, per eV and atom and averaged over about 0.1 eV, is highest (2.11) at the upper end of that range. Within 1.5 eV of the Fermi level it is lowest (0.86) at −1.40 eV.", "The remaining notes are on the crystal's structure and ground state.", "The crystal's relaxation began in space group C2/c with 12 atoms in the primitive cell, and didn't keep that symmetry."]}, "run_times": {"this_property": ["Our DFT code, r²SCAN single point with density of states (24 atoms, 84 k-points, 560-point k-mesh for the density of states, spin-polarised): 21 min on 16 vCPUs (Intel Xeon)."]}}